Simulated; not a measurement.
{"formula": "Rh3Sn2S2", "space_group": "R-3m", "property": "magnetic moments under pressure", "method": {"name": "r²SCAN, from cells of slightly less and more volume with the shape and atoms relaxed, at 0 K", "program": "dft", "known_error": "In our tests of r²SCAN on three strongly magnetic metals, the net moment's fall with pressure was within 12% of the measured one in two of them, but three times too small in YFe₂, and in 29 crystals whose d ln m/d ln V was 1 or more, another meta-GGA found no magnetic order in half, and typically differed by a factor of two in the rest."}, "notes": ["The values leave out spin–orbit coupling."], "caution": "The crystal's structure or ground state is in some doubt; see the notes after the results.", "structure": {"cell": {"a": 5.692, "c": 13.306}, "sites": [["Rh", "9d", 0.5, 0, 0.5], ["Sn", "3a", 0, 0, 0], ["Sn", "3b", 0, 0, 0.5], ["S", "6c", 0, 0, 0.2877]], "relaxed_in": "r²SCAN", "starting_structure": "a calculated one from the Materials Project"}, "values": {"log_moment_slope_with_log_volume": 3.89, "hydrostatic_bulk_modulus_GPa": 117}, "ground_state": {"method": "r²SCAN", "program": "dft", "energy_above_hull_meV_per_atom": 15, "magnetic_order": "ferromagnetic", "kind_of_order_is_decided_in_this_method": false}, "notes_on_the_results": {"notes": ["With 2% less and more volume (steps of 0.02 in ln V), and the shape and atoms relaxed, in the same magnetic order, the pressure changes by +2.48 and −2.21 GPa, which is a bulk modulus of 117 GPa. Each 1% of volume changes a by 0.36% and c by 0.29%.", "The integral of the spin density's size, which is 0.09 μB per atom, changes by −7.62% when squeezed and by +7.95% when stretched, so d ln m/d ln V is 3.89. The net moment changes by −0.041 and +0.042 μB per formula unit.", "The remaining notes are on the crystal's structure and ground state.", "The magnetic order is undecided, since the lowest states are too close to rank with confidence. DFT often gives a metal weak moments that the real one lacks, so this one's may not be real."]}, "run_times": {"this_property": ["r²SCAN relaxation in a fixed cell, 5 runs (7 atoms, 9×9×9 k-mesh, spin-polarised): from 12 s to 22 s (both of those: 3 steps) on 16 vCPUs (AMD EPYC), summing to 75 s."]}}